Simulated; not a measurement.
{"formula": "CaTiWO6", "space_group": "P-31c", "property": "large polarons", "method": {"name": "r²SCAN, by Fröhlich's model and Feynman's solution of it, from the band masses, the Born charges and the vibrations at Γ", "program": "dft", "known_error": "In our tests on six simple semiconductors and halides, the electrons' coupling lay within 20% of the value that follows from measurements in five (listed by Devreese, arXiv:cond-mat/0004497) and was half of it in CuCl (whose measured phonon we took from memory), and holes, edges of d or f bands and compounds of Pb, Bi or Po weren't tested."}, "notes": ["Spin–orbit coupling is left out. Where an edge is made of the levels of W, other than s levels, it can change that carrier's mass severalfold, and the other values change with the mass.", "Masses are in electron masses, at the polar phonons' energy from each band edge, and α is the Fröhlich coupling. The model leaves out short-range forces, which can trap a carrier whatever its α.", "Here k is in the reciprocal vectors of the cell that is given.", "The remaining notes are on the crystal's structure and ground state.", "In a wide-gap oxide of Ti, V, Nb, Ta, Mo or W, the gap in r²SCAN is typically 0 to 15% below the measured edge of absorption, by our tests."], "caution": "Some of these results are doubtful; see the notes after them.", "structure": {"cell": {"a": 5.125, "c": 9.985}, "sites": [["Ca", "2b", 0, 0, 0], ["Ti", "2c", "1/3", "2/3", 0.25], ["W", "2d", "2/3", "1/3", 0.25], ["O", "12i", 0.0057, 0.3752, 0.6435]], "relaxed_in": "r²SCAN", "starting_structure": "a calculated one from the Alexandria database"}, "values": {"electron_frohlich_coupling": null, "electron_polaron_binding_meV": null, "electron_polaron_mass_m_e": null, "hole_frohlich_coupling": null, "hole_polaron_binding_meV": null, "hole_polaron_mass_m_e": null, "mean_longitudinal_polar_phonon_meV": null}, "ground_state": {"method": "r²SCAN", "program": "dft", "energy_above_hull_meV_per_atom": 52, "magnetic_order": "none"}, "notes_on_the_results": {"notes": ["A vibration at Γ is imaginary, at 115i cm⁻¹, so the crystal would distort. That vibration's kinetic energy is 60% Ti and 34% W.", "ε∞ is 4.52. What follows is for the undistorted crystal, and leaves out any vibration that stays imaginary with the long wave's own field. By the others, 1/ε∞ − 1/ε₀, as a mean over directions, is 0.187. The longitudinal polar modes that screen most lie between 46 and 95 meV. Of all this, only ε∞ counts as a value.", "Electrons, at M: the conductivity mass is 1.2, and α uses ⟨√m⟩² = 9.8. Summed over the polar modes, α is 7.91, and with a mean phonon of 78 meV the length √(ħ/2mω) is 2.2 Å. The polaron is bound by 744 meV, and its mass is 3.6. With the band's anisotropy, the coupling is taken to add to the polaron's mass as α = 4.49 would in a round band. By direction and band, the masses run from about 4.8 to 22 or more, so one mass stands for them only roughly. The polaron's binding and mass are unsure, since so strongly coupled a carrier may well trap itself and hop, which a large polaron's model doesn't describe. None of these numbers for the electrons counts as a value, since the crystal would distort, and since in some directions their band turns back short of the energy at which its mass is fitted, which can make the conductivity mass several times too light, and since in r²SCAN another valley at Γ, or a flat stretch of the band, lies within 0.05 eV of their edge, and the model leaves that out.", "Holes, at a point near k = (0.38, 0, 0): the conductivity mass is 2.3, and α uses ⟨√m⟩² = 3.1. Summed over the polar modes, α is 4.29, and with a mean phonon of 80 meV the length √(ħ/2mω) is 3.9 Å. The polaron is bound by 365 meV, and its mass is 7.1. By direction and band, the masses run from about 2.0 to 7.9 or more, so one mass stands for them only roughly. So heavy a carrier, with so short a length, may really be a small polaron, which this model doesn't describe. Another valley at Γ, 0.13 eV further from the gap, is left out. None of these numbers for the holes counts as a value, since the crystal would distort, and since their band is so far from a parabola that the fitted conductivity mass may be far too light."]}, "run_times": {"this_property": ["r²SCAN DFPT Γ-point phonons, permittivity and Born charges with their ground state (18 atoms, 48 k-points, further k-points of its own for the field's response): 42 s on 16 vCPUs (Intel Xeon).", "r²SCAN single point with band energies, 2 runs (18 atoms, 48 k-points): 13 s (bands at 98 k-points) and 27 s (bands at 203 k-points) on 16 vCPUs (Intel Xeon).", "r²SCAN single point with band energies, 3 runs (18 atoms, 48 k-points, bands at 3 k-points): 7 to 9 s each on 4 vCPUs (Intel Xeon), summing to 24 s.", "Together these used 23 vCPU-minutes."]}}